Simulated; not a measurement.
{"formula": "Ba3ZnNb2O9", "space_group": "P-3m1", "property": "point defect", "of": {"defect": "Ti on Nb's site"}, "method": {"name": "r²SCAN supercell at one k-point, searched from several starting structures in PBEsol, relaxed in VASP, given its energies by single points in our DFT code, corrected for its size, and set against HSE06's band edges", "program": "VASP 6.6.1 for the supercells' structures, with our DFT code for their energies, our DFT code for the band edges and the permittivity, and pydefect 0.10.1 for the correction", "known_error": "Twenty-four acceptors' levels were 0.26 eV from measured ones on average, and mostly too deep; formation energies were 0.5 eV off for Schottky and Frenkel pairs, nearly all in halides, and a like calculation of neutral oxygen vacancies was 0.8 eV off. All those tests but the oxygen vacancies' had VASP's energies for the supercells, and not our DFT code's. The cells weren't relaxed again in our DFT code, which would usually change the energies only slightly."}, "notes": ["Charges from +3 to −1 were calculated, in a supercell of 90 atoms whose images lie 10.0 Å apart. There, at one mean-value k-point, away from Γ, VASP relaxed 14 defect structures with PBEsol, and then, with r²SCAN, the best at each charge that the defect held. A relaxation stops, often at its first step in the second functional, once it is predicted to gain under 4 meV more in the first or 8 meV in the second, and that gain is counted. One that runs out of steps may have up to 50 meV left. The size correction (after Kumagai and Oba) uses a static permittivity of 36 to 60 by axis.", "Where Ti has a partly filled d or f shell, its levels are less sure, since r²SCAN misplaces such a shell.", "The remaining notes are on the crystal's structure and ground state.", "In a wide-gap oxide of Ti, V, Nb, Ta, Mo or W, the gap in r²SCAN is typically 0 to 15% below the measured edge of absorption, by our tests."], "caution": "Some of these results are doubtful; see the notes after them.", "structure": {"cell": {"a": 5.789, "c": 7.11}, "sites": [["Ba", "1a", 0, 0, 0], ["Ba", "2d", "1/3", "2/3", 0.3352], ["Zn", "1b", 0, 0, 0.5], ["Nb", "2d", "1/3", "2/3", 0.8227], ["O", "3e", 0.5, 0, 0], ["O", "6i", 0.1722, 0.8278, 0.6757]], "relaxed_in": "r²SCAN", "starting_structure": "a calculated one from the Materials Project"}, "values": {"host_band_gap_eV": 4.35, "stable_charges": [1, -1], "transition_levels": [{"charges": "+1/-1", "above_valence_band_eV": 1.11, "below_conduction_band_eV": 3.24}], "formation_energy_with_fermi_level_at_valence_band_top_eV": {"+2": null, "+1": null, "-1": 2.1}, "formation_energy_with_fermi_level_in_mid_gap_eV": -0.07, "growth_for_these_energies": {"favours_the_defect": "most", "chemical_potentials_from_elements_at_0_K_eV": {"Ti": -8.88, "Nb": -9.29}, "in_equilibrium_with": ["O₂ gas at 1000 K and 1 bar", "solid ZnO from the Materials Project", "solid Ba₂TiO₄ from the Materials Project", "solid BaTiO₃ from the Materials Project"]}}, "ground_state": {"method": "r²SCAN", "program": "our DFT code", "energy_above_hull_meV_per_atom": 0, "magnetic_order": "none"}, "notes_on_the_results": {"notes": ["Aligned by the mean electrostatic potential, HSE06's valence-band top lies 0.75 eV below r²SCAN's, and its conduction-band bottom 0.31 eV above r²SCAN's, whose gap is 3.29 eV with the supercell's settings. Unless it is said below, a deep level stays put while those edges move, so its depth changes by that edge's shift.", "The formation energies and levels are from single points in our DFT code with r²SCAN, at the same k-point, on the structures that VASP relaxed: the perfect cell's and the defect's at charges of +2, +1, 0 and −1, and also as the trapped hole distorts it. The elements' energies are our DFT code's too, as the chemical potentials are. The structures, the spins, the orbitals that decide which states count and the relaxation that follows a capture are VASP's. So are r²SCAN's own gap and band edges above. Any other structure's energy is VASP's, plus the two codes' difference at the nearest of those charges.", "The level (+1/−1) takes more than one electron at once (negative U), and there the charge 0 lies 0.18 eV higher with its hole self-trapped (and its self-interaction taken out).", "At a charge of −1, it has 6 O at 1.88 to 2.14 Å, where Nb had 6 O at 1.92 to 2.09 Å. At a charge of +1, it has 6 O at 1.83 to 2.22 Å, where Nb had 6 O at 1.92 to 2.09 Å, and lies 0.4 Å off the site, and two O have formed a bond of 1.53 Å.", "The following capture's numbers are only for information, and aren't settled, since one of its two states is never stable. At a charge of 0 the defect can capture an electron from the conduction-band bottom, which frees 3.41 eV. The atoms then move, by 2.6 amu^½ Å in mass-weighted distance, and give 1.22 eV to phonons, so the emission peaks at 2.19 eV. Of that relaxation, 0.33 eV is the correction for the cell's size, mostly for the ions' polarisation beyond it. The motion and its forces are only those within the cell. By the forces that set off that motion, the phonons' mean energy is 53 meV, and so the Huang–Rhys factor is 23. That makes the band 0.60 eV wide at half its height in the cold, and 0.68 eV at 300 K. The two states' parabolas cross 0.99 eV up, which is the classical barrier to capture without light. Any error in HSE06's gap passes into these energies. This capture is at the level (0/−1), 0.94 eV above the valence-band top and 3.41 eV below the conduction-band bottom. That isn't among the levels above, since the state at a charge of 0 misses being stable by 0.18 eV where it comes nearest. In that state the hole traps itself. It is shared by two O, which close from 2.77 to 2.49 Å and hold 49% and 33% of its orbital.", "With the Fermi level at the valence-band top, the formation energy is 1.16 eV at a charge of 0. By these runs that charge is never stable.", "O₂ is taken as no richer than at 1000 K and 1 bar, and all else is at 0 K. With the Fermi level near enough to the valence-band top, or less than 2.25 eV below the conduction-band bottom, its energy is below zero, so it would form until it had pushed the Fermi level back.", "At a charge of +2, where it isn't stable, the last carriers may be the band's own, which only so small a cell holds near the defect. This Ti has no valence electron left to give once the defect's charge is −1, so at +1 the further holes are on the host's atoms. Only the nearest neighbours are listed, so longer bonds may be left out. In such a compound of Nb, HSE06's gap may be too wide as well as too narrow, and the levels' depths err with it. The edges' error also passes into the formation energies of charged states, and of those with a shallow or localised carrier.", "With two or more holes, this defect may have a lower structure than the search found, since two O atoms can then bond, and not every pair was tried. So the values that this is likeliest to change aren't given, and the others are for the structures that were found."]}, "run_times": {"this_property": ["Our DFT code, r²SCAN single point (15 atoms, 4×4×4 k-mesh): 7 s on 4 vCPUs (AMD EPYC).", "Our DFT code, HSE06 single point with band energies (15 atoms, 36 k-points, bands at 2 k-points): 39 s on 16 vCPUs (AMD EPYC).", "Our DFT code, r²SCAN single point with band energies (15 atoms, 100 k-points, bands at 4 k-points): 12 s on 4 vCPUs (AMD EPYC).", "Our DFT code, r²SCAN DFPT Γ-point phonons, permittivity and Born charges with their ground state (15 atoms, 4×4×4 k-mesh, further k-points of its own for the field's response): 24 s on 16 vCPUs (AMD EPYC).", "pydefect, finite-size charge corrections, 23 runs: 2 to 4 s each on 4 vCPUs, summing to 62 s.", "Our DFT code, r²SCAN single point, 6 runs (90 atoms, 1 k-point): from 31 s to 1.8 min (both of those: charged cell) on 4 vCPUs (Intel Xeon), summing to 7.3 min.", "Our DFT code, r²SCAN single point with band energies (15 atoms, 100 k-points, bands at 16 k-points): 11 s on 4 vCPUs (Intel Xeon).", "Its runs, timed or not, include those on the perfect crystal, and any on an element, but not those behind its hull of competing phases."]}}